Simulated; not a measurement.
{"formula": "SrZrO3", "space_group": "P4/mbm", "property": "relaxed structure and formation energy", "method": {"name": "r²SCAN", "program": "dft", "known_error": "On oxides and halides in our tests, it missed measured formation enthalpies by 0.07 eV per atom and volumes by 1% on average. Its competing phases and elements may have used one too. Put on one zero, their energies agreed within 0.13 meV per atom in nine of ten, but about one magnetic run in fifty ended in another state."}, "notes": ["The hull is built from a list of measured and predicted phases of these elements, in the same method. Most of those were relaxed by a learned potential and then loosely by DFT, which in a few left the potential's cell as it was.", "In our tests the cohesive energies of 22 transition metals missed by 0.4 eV per atom on average, and a compound carries its elements' errors in proportion.", "A label such as O1 counts that element's sites, in the structure's order.", "The formation energy is relative to fcc Sr (ferromagnetic in r²SCAN, unlike the real metal; the moments lower that metal by about 8 meV per Sr atom), ω-Zr (lower in r²SCAN than its usual form) and O₂ molecules.", "The gap in r²SCAN is typically 20 to 30% too narrow, by our tests."], "values": {"formation_energy_eV_per_atom": -3.575, "energy_above_hull_meV_per_atom": 17, "cohesive_energy_eV_per_atom": 6.78, "band_gap_eV": 3.84, "gap_is_direct": false, "least_direct_gap_eV": 4.03, "density_g_per_cm3": 5.4, "volume_Å3_per_atom": 13.96, "magnetic_order": "none", "dimensions_of_bonding": 3, "is_polar": false, "nearest_neighbours_Å": {"Zr–O": 2.09, "Sr–O": 2.62}, "neighbours": {"Sr": "12 O (4 at 2.62, 4 at 2.89 and 4 at 3.26 Å)", "Zr": "6 O at 2.09 Å [ZrO₆ octahedron]", "O1": "2 Zr at 2.09 Å (180° apart) and 4 Sr at 2.89 Å", "O2": "2 Zr at 2.09 Å (155° apart) and 4 Sr (2 at 2.62 and 2 at 3.26 Å)"}, "shortest_distances_of_other_pairs_Å": {"Sr–Zr": 3.57}, "lowest_mixture_of_other_formulas": [{"formula": "Sr4Zr3O10", "space_group": "Pbca", "share_of_atoms": 0.773, "formation_energy_eV_per_atom": -3.515, "structure_is_from": "the Materials Project"}, {"formula": "Sr2Zr7O16", "space_group": "R-3", "share_of_atoms": 0.227, "formation_energy_eV_per_atom": -3.688, "structure_is_from": "the Materials Project"}], "energy_above_that_mixture_meV_per_atom": -21}, "measured": ["Measured on SrZrO3 (Pnma): density 5.48 g/cm³.", "Measured on SrZrO3 (Pnma): formation enthalpy -3.665 eV/atom (298 K).", "Measured on SrZrO3 (Pnma): formation enthalpy -1767.3 kJ/mol (298 K).", "Measured on SrZrO3 (Pnma): volume 13.79 Å³/atom (diffraction)."], "structure": {"cell": {"a": 5.775, "c": 4.185}, "sites": [["Sr", "2c", 0, 0.5, 0.5], ["Zr", "2a", 0, 0, 0], ["O", "2b", 0, 0, 0.5], ["O", "4g", 0.1941, 0.6941, 0]], "relaxed_in": "r²SCAN", "before_relaxation": {"source": "a calculated one from the Open Quantum Materials Database", "space_group": "Pmc2_1", "cell": {"a": 4.103, "b": 5.871, "c": 5.86}, "sites": [["Sr", "2a", 0, 0.2207, 0], ["Zr", "2b", 0.5, 0.2594, 0.4828], ["O", "2a", 0, 0.2362, 0.4542], ["O", "2b", 0.5, 0.0503, 0.7678], ["O", "2b", 0.5, 0.4394, 0.1603]]}}, "notes_on_the_results": {"notes": ["DFT reaches this structure both by itself and after a learned potential has taken the relaxation's first steps. No distortion of lower symmetry was looked for, except any that an order of spins or orbitals brings, so the crystal may be unstable against one.", "The crystal's relaxation began in space group Pmc2_1 with 10 atoms in the primitive cell, and ended within 0.03 Å of the higher symmetry of space group P4/mbm.", "Through its 12 O, Sr shares faces with 6 Sr and 8 Zr, and corners with 12 Sr. Through its 6 O, Zr shares faces with 8 Sr, and corners with 6 Zr (Zr–O–Zr 155 to 180°).", "The crystal lies 17 meV per atom above another structure of this formula, a measured one (COD 1528398) in space group Pnma. That structure has a formation energy of −3.592 eV per atom and 13.9 Å³ per atom, and is listed with 20 atoms in its primitive cell. On its own mesh of k-points, that structure's gap is 4.3 eV in r²SCAN.", "No moments survive from a start with parallel spins.", "The band gap is indirect, from Z to Γ. The least direct gap lies at Γ."]}, "run_times": {"relaxation_and_ground_state": ["The learned potential PET-MAD, first guess at the structure, which DFT may not use (10 atoms): 20 s on 4 vCPUs (AMD EPYC).", "r²SCAN single point, 2 runs (10 atoms, 72 k-points, spin-polarised): 13 s each on 4 vCPUs (AMD EPYC).", "r²SCAN relaxation, 3 runs (10 atoms): from 14 s (48 k-points, 7 steps) to 21 s (72 k-points, 7 steps) on 4 vCPUs (AMD EPYC), summing to 51 s.", "r²SCAN relaxation (10 atoms, 280 k-points, 2 steps): 10 s on 16 vCPUs (AMD EPYC).", "r²SCAN single point with band energies, 4 runs (10 atoms, 72 k-points): from 10 s (bands at 10 k-points) to 19 s (bands at 103 k-points) on 4 vCPUs (AMD EPYC), summing to 54 s.", "Together these used 13 vCPU-minutes."]}}